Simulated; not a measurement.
{"fragment": "SiBr3N(CH3)2", "formula": "SiC2H6NBr3", "face": "hexagonal MoSi₂(10-11)", "about": "Part of a network of reactions for the thermal atomic layer deposition of MoSi2 on itself. The slab was cut from the crystal at rev-vdW-DF2's lattice (a = 4.612, c = 6.600 Å), and is 6.8 Å thick, with its lowest 45% of atoms held and Si outermost. In rev-vdW-DF2 it had the lowest surface energy, by only 0.7%, of 24 endings of 6 low-index faces that aren't polar, each in its smallest cell, at chemical potentials midway between those of the film's equilibria with its two neighbouring solids. In rev-vdW-DF2's tests of this slab with Cl, CO and an adatom, a finer k-mesh than the energies' moved an energy of adsorption by up to 0.02 eV (1.5%), a wider cell (where the site was the same) by 0.02 eV (1.3%), and more held layers by 0.03 eV (2.0%), where the percentages are of those energies' mean size. The solid MoSi2 of a cycle's reactions is the usual form, against which this one's static energy is +0.028 eV an atom in rev-vdW-DF2. The film is taken to be this form of the crystal, though it may grow in another, or be amorphous.", "method": "Plane-wave PAW DFT. rev-vdW-DF2 made the structures and vibrations, from starts that learned potentials proposed, and r²SCAN+rVV10, optB88-vdW and RPBE are single points on those structures. optB88-vdW is close kin to rev-vdW-DF2, so their agreement shows little, and RPBE has no dispersion, so it binds large fragments too weakly. A star marks what is adsorbed. Each fragment is alone in its cell on a clean face, where a film that grows is crowded and rough. Energies are electronic, with no zero-point energy unless they say so. The slab is Mo18Si42, with its lowest 27 atoms held, in a cell of 1.07 nm² by 25 Å, with a dipole correction. Its k-mesh is 2×2 shifted for structures and 3×3 for energies, which are extrapolated from a Gaussian smearing of 0.2 eV. Each energy had a search for lower electronic states. rev-vdW-DF2's also tested for a magnet, and the other methods have spin only where it found one. Free molecules and solids were relaxed in rev-vdW-DF2 too, in cells and meshes of their own, and each method has one cutoff for them and the slab. Atoms count as bonded within 1.22 times the sum of their covalent radii plus 0.1 Å, and hollows of different stacking aren't told apart. Wavenumbers are with the slab held still, so by the reduced mass the stretch of a bond to one of its atoms is too low, by up to about half where that atom is much the lighter.", "search": "The learned potential PET-MAD relaxed 112 starts, which were made by bringing the free molecule down onto the face, so a form that lies behind a barrier isn't among them. It then tried 96 changes to the lowest. Another learned potential relaxed 144 more starts. DFT relaxed 5 of the proposed structures.", "known_errors": ["Against 9 binding energies of H, O and small molecules on Ru, Rh and Ir, derived from measurements, the mean absolute error was 0.33 eV (29% of the mean size) in rev-vdW-DF2, 0.49 (43%) in r²SCAN+rVV10, 0.33 (29%) in optB88-vdW and 0.29 (25%) in RPBE. In rev-vdW-DF2, all of them were too strong. RPBE's error is mostly that of NH₃ and two alkanes, which it binds too weakly or not at all. In rev-vdW-DF2, 7 differences between them of over 0.2 eV (0.61 on average) were 25% off, and 100% had the right sign. So rev-vdW-DF2 missed our pass mark (0.2 eV and 25%, with differences under 50% off and 85% right in sign). Trends between faces are barely tested. No measured case had a halogen, a precursor or a large ligand, or was on Mo or a compound.", "A random 75 early fragments were searched again, about three times as hard and from another seed. In rev-vdW-DF2 that found a state over 0.1 eV lower (3% of a mean formation energy) in 6 of them, by at most 0.8 eV. The larger ones among them had had about 50 to 65 starts on PET-MAD, where later ones have 112."], "adsorption_energy_eV": {"reaction": "SiBr3N(CH3)2(g) → SiBr3N(CH3)2*", "rev-vdW-DF2": -0.73, "r²SCAN+rVV10": -0.75, "optB88-vdW": -0.88, "RPBE": 0.35, "range": "1.23 eV, 182% of their mean size (0.15 eV without RPBE)", "signs": "differ, but only by RPBE's"}, "formation_energy_eV": {"reaction": "2 CH4(g) + NH3(g) + SiH4(g) + 3 HBr(g) → SiBr3N(CH3)2* + 6 H2(g)", "rev-vdW-DF2": -1.68, "r²SCAN+rVV10": -1.6, "optB88-vdW": -1.95, "RPBE": 0.28, "range": "2.23 eV, 162% of their mean size (0.35 eV without RPBE)", "signs": "differ, but only by RPBE's"}, "desorption": {"about": "Whole, by detailed balance with an ideal gas, assuming that every collision sticks with no barrier, on 15 sites a nm². It may react sooner. The adsorbate's atoms vibrate harmonically on a rigid slab, with imaginary modes and those under 50 cm⁻¹ raised to that, which understates the entropy of what is loosely bound.", "°C": [200, 300, 400], "rev-vdW-DF2_zero_point_change_on_adsorbing_eV": 0.02, "free_energy_of_adsorption_at_10_Pa_eV": {"rev-vdW-DF2": [0.69, 0.97, 1.25], "r²SCAN+rVV10": [0.67, 0.96, 1.24], "optB88-vdW": [0.54, 0.82, 1.1]}, "log10_rate_constant_per_s": {"rev-vdW-DF2": [11.0, 12.2, 13.0], "r²SCAN+rVV10": [10.8, 12.0, 12.8], "optB88-vdW": [9.4, 10.9, 11.8], "range": [1.6, 1.3, 1.2]}, "unbound_at_this_structure_or_too_weakly_bound_for_a_rate_in": ["RPBE"]}, "in_rev-vdW-DF2": {"bonded": "no bond to the slab", "bonds_to_the_slab_Å": "none, and the nearest contact is 3.04 Å", "own_bonds_Å": {"C1–N5": 1.47, "N5–C6": 1.47, "N5–Si10": 1.72, "Si10–Br11": 2.23, "Si10–Br12": 2.22, "Si10–Br13": 2.23}, "bader_charge_e": -0.02, "bader_charges_e": {"C1": 0.32, "N5": -1.45, "C6": 0.32, "Si10": 2.66, "Br11": -0.65, "Br12": -0.66, "Br13": -0.65}, "work_function_eV": {"clean": 5.07, "with_it": 4.9}, "largest_move_of_a_slab_atom_Å": 0.03, "wavenumbers_cm-1": "11 13 18 29 30 37 91 96 106 123 139 147 204 209 256 284 314 394 463 488 674 955 1043 1077 1123 1128 1250 1392 1416 1421 1434 1438 1458 2889 2903 2937 2955 3026 3028", "poses_and_their_eV_above_it_on_the_structures_mesh": [["no bond to the slab", 0.0], ["no bond to the slab", 0.02]], "structure_Å": "C1 0.00 0.00 3.22; H2 -0.47 -0.59 2.41; H3 -0.50 -0.26 4.17; H4 1.06 -0.28 3.28; N5 -0.14 1.43 2.91; C6 -1.54 1.82 2.73; H7 -2.14 1.61 3.63; H8 -1.96 1.24 1.89; H9 -1.63 2.88 2.48; Si10 0.96 2.54 3.63; Br11 0.61 2.78 5.83; Br12 3.04 1.85 3.33; Br13 0.71 4.54 2.69"}, "run_times": ["a search for a fragment's poses with the learned potential PET-MAD (73 atoms): 523 s on 16 vCPUs (AMD EPYC).", "relaxations with a learned potential, and not DFT (73 atoms): 17 s on one shared H100.", "rev-vdW-DF2 relaxation of a slab, 6 runs (60 to 73 atoms): 35 to 360 s each on 16 vCPUs (AMD EPYC, Intel Xeon).", "rev-vdW-DF2 single point on a slab, with a search for lower electronic states, 3 runs (60 to 73 atoms): 21 to 428 s each on 16 vCPUs (AMD EPYC, Intel Xeon).", "r²SCAN+rVV10 single point on a slab, with a search for lower electronic states, 2 runs (60 to 73 atoms): 94 to 192 s each on 16 vCPUs (Intel Xeon).", "optB88-vdW single point on a slab, with a search for lower electronic states, 2 runs (60 to 73 atoms): 38 to 168 s each on 16 vCPUs (Intel Xeon).", "RPBE single point on a slab, with a search for lower electronic states, 2 runs (60 to 73 atoms): 33 to 54 s each on 16 vCPUs (Intel Xeon).", "rev-vdW-DF2 force constants of an adsorbate by finite differences in the DFT code, 3 runs (73 atoms): 266 to 333 s each on 16 vCPUs (AMD EPYC)."]}